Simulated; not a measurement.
{"formula": "RbK2Cu2Cl7", "space_group": "I4/mmm", "property": "magnetic ground state among collinear orders", "method": {"name": "r²SCAN+U+rVV10 (U = 3 eV on Cu)", "program": "dft", "known_error": "It can choose the wrong order, or give one to a crystal that really has none, and on three antiferromagnets of divalent Cu in our tests, r²SCAN with a U made the strongest coupling 1.3 to 1.9 times the measured one. Its competing phases and elements may have used any of our builds. Put on one zero, their energies agreed within 0.13 meV per atom in nine of ten, but about one magnetic run in fifty ended in another state."}, "notes": ["The moments are spins alone, and a site's is that within a sphere whose radius is about 0.4 of its atom's shortest bond.", "A label such as Cl2 counts that element's sites, in the structure's order."], "caution": "Some of these results are doubtful; see the notes after them.", "values": {"magnetic_order": "antiferromagnetic", "kind_of_order_is_decided_in_this_method": true, "net_moment_μB_per_formula_unit": 0.0, "site_moments_μB": {"Cu": [0.48, -0.48], "Cl2": [0.08, -0.08], "Cl3": [0.09, -0.09]}, "list_of_orders": [{"order": "the ground state's order (spins opposed in none of the Cu–Cu pairs at 4.79 Å, all at 4.87 Å and all at 8.28 Å)", "energy_meV_per_magnetic_atom": -15.7}, {"order": "spins opposed in none of the Cu–Cu pairs at 4.79 Å, all at 4.87 Å and none at 8.28 Å", "energy_meV_per_magnetic_atom": -15.6}, {"order": "spins opposed in half of the Cu–Cu pairs at 4.79 Å, none at 4.87 Å and half at 8.28 Å (0.2 μB on Cu)", "energy_meV_per_magnetic_atom": -5.5}, {"order": "spins opposed in half of the Cu–Cu pairs at 4.79 Å, all at 4.87 Å and half at 8.28 Å (0.2 μB on Cu)", "energy_meV_per_magnetic_atom": -1.8}, {"order": "no moments", "energy_meV_per_magnetic_atom": 0}]}, "structure": {"cell": {"a": 4.891, "c": 24.281}, "sites": [["Rb", "2a", 0, 0, 0], ["K", "4e", 0, 0, 0.1792], ["Cu", "4e", 0, 0, 0.4018], ["Cl", "2b", 0, 0, 0.5], ["Cl", "4e", 0, 0, 0.3064], ["Cl", "8g", 0, 0.5, 0.0959]], "relaxed_in": "r²SCAN+U+rVV10 (U = 3 eV on Cu)", "starting_structure": "a calculated one from the Alexandria database"}, "ground_state": {"method": "r²SCAN+U+rVV10", "program": "dft", "energy_above_hull_meV_per_atom": 35}, "notes_on_the_results": {"notes": ["By their coarse meshes of k-points, the list's energies can be several meV off.", "Spins are opposed in all of the Cu–Cu pairs at 4.77 Å and in none at 4.89 Å. The spins form alternating (001) layers, 4.8 to 7.4 Å apart. The pairs that Cl bridges at over 140° are Cu–Cl–Cu at 4.77 Å (180°), all opposed; and Cu–Cl–Cu at 4.89 Å (177°), all parallel.", "This is the lowest state found from ten collinear starts. The list's distances and energies, per Cu, are from rougher runs with fewer k-points, on the structure relaxed from parallel spins. With the two compared states relaxed and with the full k-points, this state lies 28 meV per Cu below the state without moments.", "The electrons with a U may settle in several states, and this is the lowest that a search found in this cell.", "The crystal comes out as a metal with its U, which suits insulators: a U favours moments, and an order of charges or orbitals that would open a gap can be missed."]}}